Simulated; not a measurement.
{"formula": "MoSeS", "space_group": "P6_3mc", "property": "point defect", "of": {"defect": "F on S's site"}, "method": {"name": "HSE06 supercell at one k-point, with the atoms held where r²SCAN+rVV10 left them after a search in PBEsol, and corrected for its size", "program": "VASP 6.6.1, with our DFT code for the band gap and the permittivities, and pydefect 0.10.1 for the correction", "known_error": "Twenty donors' levels were 0.13 eV from measured ones on average, but the eight deeper than 0.1 eV were 0.3 off and the worst 1.2."}, "notes": ["Charges from +1 to −1 were calculated, in a supercell of 54 atoms whose images lie 9.7 Å apart. There, at one mean-value k-point, away from Γ, VASP relaxed nine defect structures with PBEsol, and then, with r²SCAN+rVV10, the best at each charge that the defect held. A relaxation stops, often at its first step in the second functional, once it is predicted to gain under 4 meV more in the first or 8 meV in the second, and that gain is counted. One that runs out of steps may have up to 50 meV left. The size correction (after Kumagai and Oba) uses a static permittivity of 6.4 to 15.8 by axis.", "Only the nearest neighbours are listed, so longer bonds may be left out."], "caution": "The crystal's structure or ground state is in some doubt; see the notes after the results.", "values": {"host_band_gap_eV": 1.36, "stable_charges": [1, 0], "transition_levels": [{"charges": "+1/0", "above_valence_band_eV": 0.55, "below_conduction_band_eV": 0.81}]}, "structure": {"cell": {"a": 3.238, "c": 12.733}, "sites": [["Mo", "2b", "1/3", "2/3", 0], ["Se", "2b", "1/3", "2/3", 0.367], ["S", "2b", "1/3", "2/3", 0.6195]], "relaxed_in": "r²SCAN+rVV10", "starting_structure": "a calculated one from the Open Quantum Materials Database"}, "ground_state": {"method": "r²SCAN+rVV10", "program": "our DFT code", "energy_above_hull_meV_per_atom": 6, "magnetic_order": "none"}, "notes_on_the_results": {"notes": ["VASP then ran HSE06 on four of the defect's structures and on the perfect cell, with the atoms held. Those are the states that were stable in r²SCAN or might become so, and the hybrid hasn't tested any other charge. The valence-band top is the perfect cell's highest level, moved by r²SCAN's step from its k-point to the true top, and the gap of 1.4 eV is HSE06's by our DFT code.", "As the Fermi level rises through the gap, the defect's charge goes from +1 to 0. (+1/0) lies 0.55 eV above the valence-band top and 0.81 eV below the conduction-band bottom. No negative state was found to be stable in the gap (though the crossing (0/−1) lies only 0.16 eV inside the conduction band).", "Counting from the valence-band top, the study from r²SCAN+rVV10's energies, in the same gap, has (+1/0) at 0.65 eV.", "At a charge of +1, it has 3 Mo at 2.23 Å, where S had 3 Mo at 2.41 Å, and lies 0.3 Å off the site. At a charge of 0, with one unpaired electron and 76% of the atoms' spin on one Mo, it has 2 Mo at 2.17 Å, where S had 3 Mo at 2.41 Å (of which 1 Mo is now 2.72 Å away), and lies 0.4 Å off the site.", "The remaining notes are on the crystal's structure and ground state.", "At its size, the gap in r²SCAN+rVV10 is typically 20 to 40% too narrow, by our tests, and can be under half the real one."]}, "run_times": {"this_property": ["Our DFT code, r²SCAN single point, 2 runs (6 atoms): 5 s (98 k-points) and 7 s (432 k-points) on 4 vCPUs (AMD EPYC).", "Our DFT code, r²SCAN single point with band energies, 4 runs (6 atoms): from 6 s (243 k-points, bands at 4 k-points) to 13 s (300 k-points, bands at 124 k-points) on 4 vCPUs (AMD EPYC), summing to 35 s.", "Our DFT code, HSE06 single point with band energies (6 atoms, 243 k-points, bands at 1 k-point): 30 s on 16 vCPUs (AMD EPYC).", "Our DFT code, HSE06 single point (6 atoms, 243 k-points): 23 s on 16 vCPUs (AMD EPYC).", "Our DFT code, r²SCAN DFPT Γ-point phonons, permittivity and Born charges with their ground state (6 atoms, 243 k-points, further k-points of its own for the field's response): 23 s on 16 vCPUs (AMD EPYC).", "pydefect, finite-size charge corrections, 16 runs: 2 to 4 s each on 4 vCPUs (AMD EPYC), summing to 43 s.", "Its runs, timed or not, include those on the perfect crystal, and the semilocal search for the defect's structures."]}}